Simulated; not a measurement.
{"material": "amorphous SiO₂/largely crystalline HfO₂ with an oxide layer of 75% Na and 25% Tb", "family": "dipole layers between amorphous silica and largely crystalline hafnia", "design": {"dopant": "Na", "codopant": "Tb", "share": 25}, "added_cations_1e14_per_cm2": {"Na": 5.44, "Tb": 1.81}, "method": "Learned potentials made this structure. NEP89 quenched the two films, and PET-MAD relaxed them, and then, with every mass set to 25 u, melted the middle of the stack at 5000 K, held it at 3200 K for 4.5 ps, cooled it to 1400 K in 9 ps and then to 100 K, and relaxed it. r²SCAN in our DFT code at 500 eV (PAW, Γ point, dipole correction) then relaxed it for up to 12 steps, towards 0.12 eV/Å. Atoms tagged 0 stayed where the potentials put them, and those tagged 2 moved as one body. The undoped stacks' and crystalline oxides' values were calculated beforehand in our DFT code, with the same PAW files. A threshold shift is the vacuum step of a blank, which is the same stack with a layer of HfO₂, less this stack's. The learned potential is poor for open 4f shells, so it melted Y in place of Tb, and only the DFT relaxation tells the two apart. There Tb is trivalent, with its 4f electrons held in the core, so their levels are left out of the gap.", "check_against_measurements": "This method missed its check: for six elements, differences between mean shifts were 0.32 V off, where 0.25 was allowed and predicting no change gives 0.44. That supports a large change's direction, and not its size. The other quantities are unchecked. No measured shift was compared for Na. No measured shift was compared for Tb.", "limits": "There is no silicon channel, gate metal or fixed charge, and the layer was put at the interface by hand. The potentials have no explicit long-range electrostatics. PET-MAD's energies favour large dipoles more than r²SCAN's do, so it probably exaggerates differences between layers. The slab's free faces can set its gap. The melt's height is fixed by an assumed volume for each oxide, which the added thickness mostly repeats.", "note": "This is one small glass. Its step scatters from glass to glass by 0.6 to 1.2 V, depending on the layer, so only the mean of many is a prediction. A state's shares are as our DFT code divides it among the atoms, and another division would give other shares.", "caution": "Some of these results are doubtful; see the notes after them.", "zero_of_the_shifts": "The blank only adds HfO₂ to HfO₂, which should shift nothing, yet its vacuum step lies 0.26 ± 0.05 V from that of the stack with no layer, for an unknown cause. So the zero of these shifts is unsure by about that much, and those from the blank were mostly more negative than the measured ones.", "threshold_shift_of_all_cells_V": {"mean": -1.317, "standard_error": 0.083, "cells": 126, "mean_from_the_stack_with_no_layer": -1.059}, "r2SCAN": {"vacuum_step_hafnia_less_silica_eV": -2.138, "slab_gap_eV": 2.84, "highest_filled_state_shares": {"Si": 0.04, "O": 0.95, "Hf": 0.0, "Na": 0.01, "Tb": 0.0}, "lowest_empty_state_shares": {"Si": 0.0, "O": 0.39, "Hf": 0.61, "Na": 0.0, "Tb": 0.0}, "threshold_shift_V": 0.444, "largest_force_left_eV_per_angstrom": 0.07, "dopants": {"Na": {"effective_coordination_number": 3.86, "oxygen_bond_angstrom": 2.368, "share_of_its_oxygens_on_Si": 0.72, "share_of_its_oxygens_on_Hf": 0.52}, "Tb": {"effective_coordination_number": 6.14, "oxygen_bond_angstrom": 2.337, "share_of_its_oxygens_on_Si": 0.46, "share_of_its_oxygens_on_Hf": 0.69}}, "Si_O_Si_bridges": 42, "oxygens_on_one_Si": 12, "O_O_bonds": 0}, "structure_from_the_learned_potentials": {"cell_angstrom": [10.5, 10.5, 29.0], "elements": "Si O O O O O Si O O O O O Si Si O Si O O O Si O O O Si O Si Si Si O O Si Si O Si Si Si O O O Si Si O Si O O Si O O O O O Si O Si O O O O Si O Si O Si O O O O O O O O O O O O O O O Hf Hf O O O O O Hf Hf Hf Hf O O O O O O O Hf O Hf Hf O Hf O Hf Hf O O O O O Hf O O O O O O Hf O O O Hf O O Hf Hf O Hf O O Hf O Hf Hf O Hf O O O O O O Hf Hf Na O Na Na O O Na O Na O Tb Tb Na O", "tags": "11011111001111111000010010000111011000100000100000101010101000101110011111122212122121211121221121222221222111211212211212111112221221221112221111111111111111", "positions_angstrom": [[0.588, 1.615, 11.794], [1.564, 5.424, 12.959], [5.498, 1.942, 8.038], [0.95, 7.59, 14.235], [4.864, 4.982, 12.134], [3.546, 7.234, 10.491], [2.365, 6.532, 9.674], [2.539, 9.677, 13.831], [8.62, 5.064, 6.938], [3.021, 6.167, 8.245], [5.018, 10.225, 14.817], [7.447, 5.724, 12.049], [4.792, 8.214, 10.804], [5.901, 6.061, 12.514], [3.123, 7.974, 15.796], [6.014, 5.026, 15.388], [5.548, 7.642, 12.115], [2.45, 4.68, 6.036], [6.457, 4.384, 8.267], [3.416, 8.642, 6.499], [3.221, 0.674, 7.678], [8.278, 5.841, 9.485], [1.993, 8.897, 7.295], [6.089, 3.212, 7.216], [9.819, 4.869, 11.496], [8.752, 9.887, 7.56], [2.376, 6.126, 6.73], [6.188, 8.374, 8.05], [5.011, 3.895, 6.212], [1.766, 0.52, 11.318], [0.967, 5.95, 14.362], [3.39, 0.56, 11.294], [9.232, 0.253, 6.261], [8.731, 6.123, 11.05], [0.92, 4.664, 11.661], [0.744, 7.982, 7.822], [3.233, 3.182, 8.031], [9.786, 8.64, 7.733], [1.141, 7.593, 9.366], [7.53, 5.58, 8.054], [8.826, 3.444, 6.84], [0.48, 1.343, 7.878], [0.002, 1.269, 6.319], [3.533, 9.895, 5.469], [1.749, 5.231, 10.394], [3.462, 3.5, 6.432], [7.404, 2.807, 6.368], [4.726, 8.61, 7.433], [8.807, 0.345, 8.88], [3.287, 2.171, 5.525], [5.57, 5.844, 16.747], [3.953, 1.818, 8.58], [3.931, 1.108, 12.722], [2.821, 0.724, 6.072], [3.142, 1.505, 15.148], [9.991, 2.781, 5.912], [3.86, 1.598, 10.148], [9.069, 2.975, 8.382], [1.913, 8.676, 14.97], [6.768, 6.92, 7.632], [9.789, 1.638, 8.939], [0.836, 6.633, 6.892], [3.67, 0.341, 14.166], [7.237, 9.408, 7.386], [4.071, 9.638, 11.051], [10.194, 1.833, 10.456], [1.305, 3.099, 11.972], [3.229, 7.18, 5.818], [1.272, 0.677, 5.558], [9.337, 7.518, 11.37], [5.963, 6.244, 14.232], [5.926, 8.416, 9.651], [0.817, 4.98, 18.6], [9.001, 5.339, 19.899], [1.446, 10.447, 18.547], [10.07, 5.403, 23.482], [2.013, 5.408, 23.521], [7.581, 3.66, 21.713], [2.299, 1.872, 18.056], [0.865, 0.153, 23.102], [9.018, 3.668, 17.77], [10.108, 3.652, 21.524], [2.014, 8.902, 23.521], [4.562, 8.071, 17.802], [4.815, 5.414, 23.463], [10.255, 0.274, 19.433], [3.446, 8.907, 21.987], [10.167, 3.616, 19.506], [0.124, 4.631, 16.62], [3.553, 8.989, 19.862], [4.816, 1.914, 23.465], [1.414, 7.59, 18.5], [10.107, 7.154, 21.525], [4.856, 7.159, 21.504], [1.266, 9.544, 16.15], [3.88, 1.881, 19.853], [8.698, 5.41, 22.009], [7.298, 1.696, 15.86], [8.698, 1.91, 22.009], [0.866, 7.155, 23.104], [7.583, 7.162, 21.714], [6.106, 0.162, 23.096], [4.815, 8.912, 23.461], [2.606, 8.935, 17.729], [0.867, 3.654, 23.104], [2.327, 0.154, 21.703], [4.855, 3.658, 21.508], [9.426, 6.254, 17.393], [7.552, 4.725, 15.799], [3.766, 5.504, 19.774], [6.108, 3.661, 23.096], [0.896, 2.739, 16.863], [6.347, 3.231, 18.052], [7.255, 5.412, 23.526], [8.901, 1.901, 19.833], [2.33, 3.658, 21.706], [10.07, 8.911, 23.481], [7.605, 9.222, 18.183], [3.674, 3.309, 17.709], [2.017, 1.904, 23.521], [5.154, 3.744, 15.008], [6.108, 7.162, 23.093], [6.253, 9.023, 19.792], [10.077, 5.178, 14.698], [5.361, 7.169, 19.436], [7.509, 5.296, 17.809], [6.464, 0.529, 18.283], [3.447, 1.907, 21.989], [7.258, 1.914, 23.531], [7.579, 0.164, 21.715], [4.804, 3.818, 19.351], [7.255, 8.913, 23.527], [3.446, 5.409, 21.989], [4.836, 0.0, 19.426], [2.327, 7.157, 21.702], [8.697, 8.913, 22.007], [9.307, 8.842, 19.6], [9.077, 0.225, 17.799], [1.009, 2.114, 19.608], [4.854, 0.16, 21.508], [10.075, 1.904, 23.477], [10.106, 0.151, 21.522], [10.209, 6.896, 19.131], [7.873, 1.921, 17.654], [3.646, 3.551, 13.199], [10.318, 1.064, 13.049], [8.453, 4.206, 13.546], [3.12, 5.7, 17.414], [1.754, 5.493, 15.72], [7.24, 7.227, 18.422], [0.368, 8.939, 11.776], [7.209, 8.97, 16.301], [7.81, 10.442, 14.602], [6.237, 5.285, 19.47], [5.084, 1.942, 16.223], [5.375, 8.062, 15.694], [0.806, 1.148, 15.089], [3.76, 0.365, 17.667]]}, "structure_after_r2SCAN": {"cell_angstrom": [10.5, 10.5, 29.0], "elements": "Si O O O O O Si O O O O O Si Si O Si O O O Si O O O Si O Si Si Si O O Si Si O Si Si Si O O O Si Si O Si O O Si O O O O O Si O Si O O O O Si O Si O Si O O O O O O O O O O O O O O O Hf Hf O O O O O Hf Hf Hf Hf O O O O O O O Hf O Hf Hf O Hf O Hf Hf O O O O O Hf O O O O O O Hf O O O Hf O O Hf Hf O Hf O O Hf O Hf Hf O Hf O O O O O O Hf Hf Na O Na Na O O Na O Na O Tb Tb Na O", "tags": "11011111001111111000010010000111011000100000100000101010101000101110011111122212122121211121221121222221222111211212211212111112221221221112221111111111111111", "positions_angstrom": [[0.59, 1.691, 11.819], [1.686, 5.568, 12.81], [5.498, 1.942, 8.038], [1.229, 7.799, 14.081], [4.902, 5.122, 12.146], [3.54, 7.328, 10.49], [2.397, 6.566, 9.666], [2.721, 9.941, 13.827], [8.62, 5.064, 6.938], [3.021, 6.167, 8.245], [5.215, 10.522, 14.756], [7.499, 5.821, 12.042], [4.793, 8.304, 10.817], [5.963, 6.179, 12.509], [3.4, 8.199, 15.692], [6.219, 5.24, 15.388], [5.577, 7.756, 12.122], [2.45, 4.68, 6.036], [6.457, 4.384, 8.267], [3.416, 8.642, 6.499], [3.221, 0.674, 7.678], [8.286, 5.846, 9.475], [1.993, 8.897, 7.295], [6.089, 3.212, 7.216], [9.86, 4.95, 11.485], [8.752, 9.887, 7.56], [2.376, 6.126, 6.73], [6.188, 8.374, 8.05], [5.011, 3.895, 6.212], [1.797, 0.608, 11.407], [1.189, 6.167, 14.213], [3.423, 0.668, 11.347], [9.232, 0.253, 6.261], [8.762, 6.181, 11.014], [0.958, 4.731, 11.611], [0.744, 7.982, 7.822], [3.233, 3.182, 8.031], [9.786, 8.64, 7.733], [1.157, 7.618, 9.37], [7.53, 5.58, 8.054], [8.826, 3.444, 6.84], [0.48, 1.343, 7.878], [0.002, 1.269, 6.319], [3.533, 9.895, 5.469], [1.771, 5.235, 10.314], [3.462, 3.5, 6.432], [7.404, 2.807, 6.368], [4.726, 8.61, 7.433], [8.807, 0.345, 8.88], [3.287, 2.171, 5.525], [5.776, 6.051, 16.742], [3.953, 1.818, 8.58], [4.003, 1.344, 12.71], [2.821, 0.724, 6.072], [3.32, 1.743, 15.207], [9.991, 2.781, 5.912], [3.865, 1.64, 10.147], [9.069, 2.975, 8.382], [2.143, 8.862, 14.905], [6.768, 6.92, 7.632], [9.789, 1.638, 8.939], [0.836, 6.633, 6.892], [3.825, 0.608, 14.171], [7.237, 9.408, 7.386], [4.095, 9.731, 11.131], [10.218, 1.821, 10.458], [1.295, 3.176, 11.983], [3.229, 7.18, 5.818], [1.272, 0.677, 5.558], [9.371, 7.583, 11.282], [6.102, 6.418, 14.206], [5.915, 8.473, 9.65], [1.181, 5.233, 18.433], [9.38, 5.614, 19.755], [1.816, 10.695, 18.417], [10.477, 5.674, 23.329], [2.42, 5.68, 23.368], [7.988, 3.932, 21.56], [2.629, 2.122, 17.773], [1.272, 0.424, 22.949], [9.359, 3.955, 17.64], [10.514, 3.924, 21.371], [2.421, 9.173, 23.368], [4.944, 8.412, 17.636], [5.222, 5.686, 23.31], [10.626, 0.542, 19.274], [3.852, 9.178, 21.834], [10.548, 3.875, 19.354], [0.438, 4.894, 16.484], [3.938, 9.252, 19.715], [5.223, 2.185, 23.312], [1.832, 7.799, 18.419], [10.514, 7.426, 21.372], [5.263, 7.43, 21.351], [1.468, 9.677, 16.105], [4.31, 2.146, 19.722], [9.105, 5.682, 21.856], [7.724, 1.981, 15.699], [9.105, 2.182, 21.856], [1.272, 7.426, 22.95], [7.99, 7.434, 21.56], [6.513, 0.434, 22.943], [5.222, 9.183, 23.308], [2.954, 9.179, 17.62], [1.274, 3.925, 22.95], [2.734, 0.426, 21.55], [5.262, 3.929, 21.355], [9.782, 6.551, 17.279], [7.792, 5.025, 15.732], [4.134, 5.78, 19.627], [6.515, 3.933, 22.943], [1.152, 2.98, 16.673], [6.711, 3.467, 17.949], [7.662, 5.683, 23.373], [9.285, 2.173, 19.682], [2.737, 3.929, 21.553], [10.477, 9.182, 23.328], [7.957, 9.494, 17.983], [3.988, 3.562, 17.585], [2.424, 2.175, 23.368], [5.44, 3.916, 14.987], [6.515, 7.433, 22.94], [6.632, 9.295, 19.621], [10.29, 5.453, 14.615], [5.71, 7.44, 19.262], [7.855, 5.567, 17.726], [6.811, 0.806, 18.077], [3.854, 2.178, 21.836], [7.665, 2.185, 23.378], [7.986, 0.435, 21.562], [5.158, 4.08, 19.191], [7.662, 9.185, 23.374], [3.853, 5.681, 21.836], [5.213, 0.271, 19.269], [2.734, 7.429, 21.549], [9.104, 9.184, 21.854], [9.68, 9.106, 19.439], [9.447, 0.498, 17.644], [1.389, 2.388, 19.38], [5.261, 0.432, 21.355], [10.482, 2.175, 23.324], [10.513, 0.422, 21.369], [10.586, 7.169, 18.999], [8.256, 2.195, 17.501], [3.739, 3.762, 13.329], [10.304, 1.203, 13.098], [8.605, 4.383, 13.576], [3.366, 5.934, 17.319], [2.056, 5.7, 15.52], [7.559, 7.506, 18.217], [0.516, 8.901, 11.438], [7.533, 9.292, 16.112], [8.428, 10.774, 14.349], [6.606, 5.559, 19.373], [5.486, 2.058, 16.131], [5.681, 8.338, 15.519], [0.934, 1.274, 15.061], [4.116, 0.608, 17.534]]}, "notes_on_the_results": {"known_limit": "Where our DFT code holds a lanthanide's 4f shell in the core, it uses pslibrary's PAW files with an added f projector. That projector was set by agreement with VASP, so a repeat in VASP isn't wholly independent. "}, "run_times": ["melt and quench of 2 cells with the learned potential PET-MAD, 64 runs (158 atoms): 2,491 to 6,196 s each on 4 vCPUs (AMD EPYC, Intel Xeon).", "r²SCAN relaxation in our DFT code, 127 runs (158 atoms): 100 to 1,220 s each on 16 vCPUs (AMD EPYC, Intel Xeon).", "HSE06 single point in our DFT code, 4 runs (158 atoms): 748 to 918 s each on 16 vCPUs (Intel Xeon)."]}